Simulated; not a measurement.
{"formula": "TiPtGe", "space_group": "F-43m", "property": "Bader charges", "method": {"name": "r²SCAN, with Bader's analysis of the density", "program": "our DFT code", "known_error": "In our tests on over 100 crystals, our DFT code's and VASP's mean charges of an element differed by 0.01 e in the median, and by about 0.3 e at most, in perchlorates, where our DFT code's match a calculation with all the electrons."}, "notes": ["A Bader charge is not an oxidation state: in a salt it's usually smaller, and in an alloy it also counts how the atoms share the space.", "Our own script averages the atoms' charges, and gives any maximum of the density on a bond between two like atoms of a non-metal or metalloid to those atoms.", "The values leave out spin–orbit coupling.", "The remaining notes are on the crystal's structure and ground state.", "In an intermetallic compound, boride, carbide or silicide of a transition metal, the gap in r²SCAN can be too wide as well as too narrow.", "With spin–orbit coupling a gap in r²SCAN is usually too narrow, so it needn't be nearer the real one than the gap without."], "values": {"mean_charges_e": {"Ti": 1.58, "Pt": -1.64, "Ge": 0.06}, "mean_basin_volumes_Å3": {"Ti": 10.3, "Pt": 24.4, "Ge": 17.9}}, "structure": {"cell": {"a": 5.947}, "sites": [["Ti", "4a", 0, 0, 0], ["Pt", "4c", 0.25, 0.25, 0.25], ["Ge", "4b", 0.5, 0.5, 0.5]], "relaxed_in": "r²SCAN", "starting_structure": "a calculated one from the Materials Project"}, "ground_state": {"method": "r²SCAN", "program": "our DFT code", "energy_above_hull_meV_per_atom": 0, "magnetic_order": "none"}, "run_times": {"this_property": ["Our DFT code, r²SCAN single point with Bader charges (3 atoms, 9×9×9 k-mesh): 6 s on 4 vCPUs (Intel Xeon)."]}}